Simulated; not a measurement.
{"property": "migration barrier of a dopant or an impurity", "host": "MgO", "host_structure": "rock-salt", "guest": "Br", "defect": "interstitial Br", "charge": -1, "unpaired_electrons": 0, "choice_of_charge": "A rough first look in r²SCAN tried the charges +1 and −1. This one was taken as the lowest of those over part of the gap. It needn't be the stable one at a given Fermi level.", "definition": "The highest point of the lowest path that was found on which the guest can travel without end in at least one direction, counted from the defect's lowest form (a form is a relaxed local minimum), at a fixed charge and spin. As for diffusion in equilibrium, the path needn't pass through that form, though a guest that starts there has to get out of it first. The guest may take a host atom's site while that atom stays beside it (within 3.3 Å for the lowest form, unless the path has a lower one, and about 4.7 Å on the way, or 0.3 Å more in the larger cell). It leaves out the energy to form the defect, and any trapping at others.", "method": "Plane-wave PAW DFT in our DFT code, on the host's r²SCAN lattice, with the supercell fixed and all atoms free. Forms were relaxed from many starts and joined by climbing-image elastic bands, in r²SCAN at 420 eV, in 128 sites with one mean-value k-point. The search then went on from its low forms and hops in 250 sites with the Γ point. In all it took 94 relaxations and 67 bands in r²SCAN. r²SCAN's barrier is from single points on the deciding structures, at 520 eV with one mean-value k-point. HSE06's adds to each of those the change from r²SCAN to HSE06 in the 128-site cell, where both relaxed the forms and the bands. HSE06 had no search of its own. The barrier has no spin polarisation. Single points at 420 eV, with the searches' k-points, then tested the lowest form and the highest saddle against r²SCAN's triplet and, if that lay under 2.5 eV above, against a start with opposite spins. Warnings about magnetism can come from those. A charged cell has a uniform background, and no correction, which would nearly cancel in a barrier. There is no zero-point, thermal, spin–orbit or added dispersion term.", "known_errors": "Against measured barriers of interstitials, r²SCAN missed 13 in covalent semiconductors, mostly silicon, by 0.11 eV on average (at worst 0.75 too low); 5 of H, Li and He in TiO₂, SnO₂ and In₂O₃ by 0.42 eV on average (at worst 1.15 too low); and 10 loosely measured ones, most in nitrides, by 0.43 eV on average (at worst 1.15 too low). HSE06 did about as well. None was of a halogen or in HfO₂, ZrO₂ or Al₂O₃, and a measured barrier can include trapping or be along a harder direction. The search can miss a lower form or path. A second one, with other random starts and twice the effort, moved 3 of 97 barriers by over 0.1 eV. VASP, on the same structures, came within 0.02 eV of 18 r²SCAN barriers of closed-shell defects in hosts with a gap, on average, and 0.11 at worst.", "migration_barrier_eV": {"r2SCAN": 1.92, "HSE06": 1.79}, "r2SCAN_barrier_is_for_travel": "in all three dimensions", "directions": {"about": "These are r²SCAN's as relaxed, and those by extent count from form A. Directions and planes are in the conventional cell, and stand for their equivalents, which together may span more dimensions than one path does. All but the lowest had a lighter search, and so are upper bounds.", "r2SCAN_barriers_by_extent_of_travel_eV": {"in all three dimensions": 1.91}, "if_it_never_rests_on_a_host_site": {"r2SCAN_barrier_eV": 0.93, "from_a_form_whose_r2SCAN_energy_is_eV": 1.91, "which_is": "Br between the sites. Nearest to the guest are 4 Mg at 2.24 to 2.25 Å and 4 O at 2.41 to 2.42 Å."}}, "path": {"about": "Structures and energies here are r²SCAN's as relaxed, before the final single points, and energies count from form A. A letter stands for all of a form's copies by symmetry, and a hop may be taken either way. Up to five of the lowest forms are listed, with those on the path. Other atoms than those named may lie well off their sites.", "forms": {"A": {"r2SCAN_energy_eV": 0.0, "is": "Br on a site of O, with a displaced O atom 3.3 Å from it. Nearest to the guest are 6 Mg at 2.39 to 2.45 Å and 1 O at 2.97 Å."}, "B": {"r2SCAN_energy_eV": 0.76, "is": "Br on a site of O, with a displaced O atom 2.4 Å from it. Nearest to the guest are 6 Mg at 2.25 to 2.53 Å and 1 O at 2.39 Å."}, "C": {"r2SCAN_energy_eV": 1.91, "is": "Br between the sites. Nearest to the guest are 4 Mg at 2.24 to 2.25 Å and 4 O at 2.41 to 2.42 Å."}}, "hops": [{"hop": 1, "between": ["B", "A"], "largest_moves": "O by 1.7 Å and Br by 0.4 Å", "r2SCAN_energies_along_it_eV": [0.76, 1.03, 0.86, 0.86, 0.27, 0.0]}, {"hop": 2, "between": ["B", "C"], "largest_moves": "Br by 1.6 Å and O by 1.5 Å", "r2SCAN_energies_along_it_eV": [0.76, 0.81, 1.17, 1.69, 1.91, 1.91], "is_the_highest": true}, {"hop": 3, "between": ["A", "A"], "largest_moves": "O by 1.4 Å and O by 1.4 Å", "r2SCAN_energies_along_it_eV": [0.0, 0.21, 0.43, 0.21, 0.0]}], "a_sequence_of_hops_that_repeats": [1, 2, 2, 1, 3], "at_the_highest_saddle": "Nearest to the guest are 4 Mg at 2.23 to 2.30 Å and 4 O at 2.37 to 2.44 Å."}, "r2SCAN_as_relaxed_by_sites_in_the_supercell_eV": {"128": 2.05, "250": 1.91, "128, for the larger cell's form and saddle": 2.05}, "structures": {"about": "The cells are the host's r²SCAN ones. The atoms are those within 4.5 Å of the guest, in Å from it, as r²SCAN relaxed them. The saddle needn't lie beside the lowest form.", "space_group": "Fm-3m (225)", "conventional_cell_ang": [[4.204, 0.0, 0.0], [0.0, 4.204, 0.0], [0.0, 0.0, 4.204]], "supercell_ang": [[0.0, 10.511, 10.511], [10.511, 0.0, 10.511], [10.511, 10.511, 0.0]], "lowest_form": ["Br 0.00 0.00 0.00", "Mg -2.38 -0.07 0.18", "Mg 0.07 2.38 0.18", "Mg 2.40 -0.04 0.16", "Mg 0.04 -2.40 0.16", "Mg 0.29 -0.29 -2.40", "Mg 0.04 -0.04 2.45", "O -2.10 2.10 0.19", "O 0.08 -2.26 -1.96", "O 2.26 -0.08 -1.96", "O -2.45 -0.28 -1.71", "O 0.28 2.45 -1.71", "O -2.08 -2.23 0.21", "O 2.24 2.08 0.21", "O 2.17 -2.17 0.16", "O -2.07 -0.05 2.28", "O 0.05 2.07 2.28", "O 0.05 -2.16 2.27", "O 2.16 -0.05 2.27", "O -0.90 0.90 -3.01", "Mg -1.99 1.99 -1.95", "Mg -2.10 -2.16 -1.91", "Mg 2.16 2.10 -1.91", "Mg -2.07 2.07 2.25", "Mg 2.21 -2.21 -1.96", "Mg -2.06 -2.16 2.26", "Mg 2.16 2.06 2.26", "Mg 2.15 -2.15 2.26", "O -4.31 -0.04 0.26", "O 0.04 4.31 0.26", "O 0.05 -4.33 0.17", "O 4.33 -0.05 0.17", "O 0.46 -0.46 -4.32", "O 0.04 -0.04 4.41"], "highest_saddle": ["Br 0.00 0.00 0.00", "Mg 1.18 1.48 1.18", "Mg 1.18 -1.18 -1.48", "Mg -1.48 -1.18 1.18", "Mg -1.33 1.32 -1.33", "O 1.37 -1.37 1.37", "O 1.21 1.50 -1.50", "O -1.50 1.50 1.21", "O -1.50 -1.21 -1.50", "Mg 3.12 -0.96 0.96", "Mg 0.96 -0.96 3.12", "Mg 0.96 -3.12 0.96", "O 3.10 1.21 0.96", "O 3.10 -0.96 -1.22", "O 0.96 1.22 3.11", "O -1.22 -0.96 3.11", "O 0.96 -3.11 -1.22", "O -1.22 -3.11 0.96", "Mg 3.07 1.21 -1.21", "Mg -1.21 1.21 3.07", "Mg -1.21 -3.07 -1.21", "O 0.96 3.38 0.96", "O 0.96 -0.96 -3.38", "O -3.38 -0.96 0.96", "Mg 0.96 3.35 -1.22", "Mg -1.22 3.35 0.96", "Mg 0.96 1.22 -3.35", "Mg -1.22 -0.96 -3.35", "Mg -3.35 1.22 0.96", "Mg -3.35 -0.96 -1.22", "O -1.20 3.33 -1.20", "O -1.20 1.20 -3.33", "O -3.33 1.20 -1.20"]}, "warnings_in_any_run_including_those_set_aside": {"cutoff_below_recommended": "The cutoff of 420 eV is below the recommended 500 eV.", "neb_end_point": "The last end point is at least 0.065 eV higher than another geometry on the same side of the energy maximum, so the barrier from this end point is underestimated.", "lost_moment": "An atom or the cell lost its initial magnetic moment."}, "run_times": ["a first look at one charge, with several r²SCAN relaxations side by side, in our DFT code (129 atoms): 252 s on 16 vCPUs (AMD EPYC).", "a stretch of the search, which is many r²SCAN relaxations and elastic bands, in our DFT code, 3 runs (129 to 251 atoms): 1,919 to 6,722 s each on 16 vCPUs (AMD EPYC).", "r²SCAN single point, in our DFT code, 2 runs (129 atoms): 28 s each on 16 vCPUs (AMD EPYC).", "r²SCAN single point, at the higher cutoff and on the finer mesh, in our DFT code, 2 runs (251 atoms): 52 to 53 s each on 16 vCPUs (AMD EPYC).", "relaxations in r²SCAN and then in HSE06, in our DFT code (129 atoms): 132 s on 16 vCPUs (AMD EPYC).", "elastic bands in r²SCAN and then in HSE06, with their ends' relaxations, in our DFT code (129 atoms): 484 s on 16 vCPUs (AMD EPYC).", "HSE06 single point, in our DFT code (129 atoms): 79 s on 16 vCPUs (AMD EPYC).", "r²SCAN single points that test a closed shell against spin-polarised states, in our DFT code, 3 runs (129 to 251 atoms): 50 to 146 s each on 16 vCPUs (AMD EPYC)."]}